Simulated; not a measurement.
{"formula": "NaBaScF6", "space_group": "P-31c", "property": "relaxed structure and formation energy", "method": {"name": "r²SCAN", "program": "dft", "known_error": "On oxides and halides in our tests, it missed measured formation enthalpies by 0.07 eV per atom and volumes by 1% on average. Its competing phases and elements may have used any of our builds. Put on one zero, their energies agreed within 0.13 meV per atom in nine of ten, but about one magnetic run in fifty ended in another state."}, "notes": ["A learned potential took the relaxation's first steps, and DFT finished it. No distortion of lower symmetry was looked for, except any that an order of spins or orbitals brings, so the crystal may be unstable against one.", "The hull is built from a list of measured and predicted phases of these elements, in the same method. Most of those were relaxed by a learned potential and then loosely by DFT, which in a few left the potential's cell as it was.", "In our tests the cohesive energies of 22 transition metals missed by 0.4 eV per atom on average, and a compound carries its elements' errors in proportion.", "The formation energy is relative to bcc Na, bcc Ba, hcp Sc (ferromagnetic in r²SCAN, unlike the real metal; the moments lower that metal by about 40 meV per Sc atom) and F₂ molecules.", "Our list of phases has no other structure of this formula, so none was compared.", "The gap of a halide in r²SCAN is typically 25 to 35% too narrow, by our tests."], "structure": {"cell": {"a": 5.689, "c": 10.902}, "sites": [["Na", "2c", "1/3", "2/3", 0.25], ["Ba", "2b", 0, 0, 0], ["Sc", "2d", "2/3", "1/3", 0.25], ["F", "12i", 0.0327, 0.3823, 0.6451]], "relaxed_in": "r²SCAN", "before_relaxation": {"source": "a calculated one from the Alexandria database", "space_group": "P-31c", "cell": {"a": 5.794, "c": 10.954}, "sites": [["Na", "2c", "1/3", "2/3", 0.25], ["Ba", "2b", 0, 0, 0], ["Sc", "2d", "2/3", "1/3", 0.25], ["F", "12i", 0.0359, 0.3826, 0.6449]]}}, "values": {"formation_energy_eV_per_atom": -3.958, "energy_above_hull_meV_per_atom": 39, "cohesive_energy_eV_per_atom": 5.34, "band_gap_eV": 7.84, "gap_is_direct": true, "least_direct_gap_eV": 7.84, "density_g_per_cm3": 3.47, "volume_Å3_per_atom": 16.98, "magnetic_order": "none", "dimensions_of_bonding": 3, "is_polar": false, "nearest_neighbours_Å": {"Sc–F": 2.02, "Na–F": 2.27, "Ba–F": 2.62}, "neighbours": {"Na": "6 F at 2.27 Å [NaF₆ octahedron, angles 75 to 97°]", "Ba": "6 F at 2.62 Å [BaF₆ octahedron]", "Sc": "6 F at 2.02 Å [ScF₆ octahedron, angles 86 to 92°]", "F": "1 Sc at 2.02 Å, 1 Na at 2.27 Å and 1 Ba at 2.62 Å"}, "shortest_distances_of_other_pairs_Å": {"Na–Sc": 3.28}, "lowest_mixture_of_other_formulas": [{"formula": "Ba3Sc2F12", "space_group": "P4/mbm", "share_of_atoms": 0.63, "formation_energy_eV_per_atom": -4.279, "structure_is_by_analogy": true}, {"formula": "Na3ScF6", "space_group": "P2_1/c", "share_of_atoms": 0.37, "formation_energy_eV_per_atom": -3.519, "structure_is_from": "the Materials Project"}], "energy_above_that_mixture_meV_per_atom": 39}, "notes_on_the_results": {"notes": ["Through its 6 F, Na shares edges with 3 Sc, and corners with 6 Ba. Through its 6 F, Ba shares corners with 6 Na and 6 Sc. Through its 6 F, Sc shares edges with 3 Na, and corners with 6 Ba.", "No moments survive from a start with parallel spins.", "The band gap is direct, at Γ. The valence bands are as high at M, to within 0.01 eV."]}, "run_times": {"relaxation_and_ground_state": ["The learned potential PET-MAD, first guess at the structure, which DFT may not use (18 atoms): 11 s on 4 vCPUs (AMD EPYC).", "r²SCAN single point, 2 runs (18 atoms): 14 s (48 k-points, spin-polarised) and 16 s (196 k-points) on 4 vCPUs (Intel Xeon).", "r²SCAN relaxation (18 atoms, 48 k-points, 4 steps): 13 s on 4 vCPUs (Intel Xeon).", "r²SCAN single point with band energies (18 atoms, 48 k-points, bands at 35 k-points): 5 s on 16 vCPUs (AMD EPYC).", "r²SCAN single point with band energies (18 atoms, 48 k-points, bands at 9 k-points): 9 s on 4 vCPUs (Intel Xeon).", "Together these used 5.5 vCPU-minutes."]}}